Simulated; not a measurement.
{"formula": "Ti4V2O9", "space_group": "Cc", "property": "phonon spectrum", "method": {"name": "harmonic phonons by finite displacements in r²SCAN+U", "program": "The DFT code for the forces and phonopy 4.13 for the interpolation, with our own scripts for the force constants and sums", "known_error": "In our tests of r²SCAN on magnetic insulators, mostly with a U, the highest optical frequency at Γ, without any longitudinal shift, was typically 1% from the measured one and at worst 35% (17 crystals), and the entropy, which lacks the spins' part, up to 22% too low (4)."}, "notes": ["The force constants are from frozen waves at 6 distinct wavevectors, on a superlattice that is at least 10 Å across. One 10.5 Å across wasn't run, since it might have passed our limits on one calculation's memory, time or number of runs.", "The LO–TO splitting is from Born charges and ε∞ found by perturbation theory with PBEsol+U, on the crystal as relaxed in PBEsol+U, with a U of 4 eV on Ti and 2.4 eV on V, so the longitudinal modes and the highest frequency are less sure than the rest.", "The optical frequencies at Γ are without the shift of the longitudinal modes.", "The sums over the modes are given whether or not the crystal survives to each temperature, and leave out anharmonicity, thermal expansion and the spins' part.", "An instability between the calculated wavevectors could be missed, as could a weak one to a uniform strain.", "The Debye temperature is that of a Debye spectrum with the same mean frequency, and can lie far from the usual one, which rests on the sound waves.", "The dispersion's lines are in the reciprocal axes of the conventional cell, and run from Γ up to the wave that doubles the primitive cell. A point with * is interpolated, which is least sure for the lowest branches, and can make a real mode imaginary. At ζ = 0 the longitudinal modes have their shift for that direction.", "Wavevectors q are in the reciprocal axes of the conventional cell.", "The remaining notes are on the crystal's structure and ground state.", "In our tests on oxides, the gap in r²SCAN with a U missed measured ones by 0.5 eV on average, and was about as often too wide as too narrow.", "r²SCAN+U can choose the wrong magnetic order, or give one to a crystal that really has none.", "With a U, an order of the d orbitals can distort a crystal far more than it really does."], "caution": "Some of these results are doubtful; see the notes after them.", "values": {"has_imaginary_modes": false, "highest_frequency_cm-1": 678, "optical_frequencies_at_gamma_cm-1": [95, 96, 109, 114, 165, 172, 176, 185, 199, 200, 211, 213, 214, 225, 232, 235, 245, 250, 254, 256, 265, 266, 274, 280, 283, 286, 299, 301, 307, 312, 313, 314, 321, 327, 328, 332, 338, 338, 341, 350, 351, 355, 358, 362, 367, 375, 376, 379, 388, 391, 396, 417, 422, 425, 427, 441, 443, 448, 452, 457, 457, 461, 471, 473, 478, 486, 488, 497, 528, 528, 537, 537, 547, 552, 558, 561, 565, 568, 571, 571, 585, 586, 632, 635, 654, 656, 661], "highest_longitudinal_frequency_at_gamma_cm-1": 677, "frequencies_at_zone_boundary_cm-1": {"q = (0, 0, 1/2)": [51, 51, 54, 54, 91, 91, 147, 147, 153, 153, 204, 204, 214, 214, 220, 220, 226, 226, 242, 242, 254, 254, 258, 258, 273, 273, 284, 284, 286, 286, 300, 300, 309, 309, 318, 318, 334, 334, 341, 341, 346, 346, 354, 354, 358, 358, 366, 366, 373, 373, 382, 382, 396, 396, 420, 420, 426, 426, 442, 442, 451, 451, 459, 459, 472, 472, 475, 475, 492, 492, 528, 528, 536, 536, 548, 548, 559, 559, 565, 565, 571, 571, 585, 585, 633, 633, 648, 648, 660, 660], "q = (1, 0, 0)": [128, 133, 137, 144, 149, 152, 158, 162, 163, 164, 173, 173, 183, 187, 193, 203, 211, 218, 219, 226, 244, 255, 260, 264, 266, 273, 276, 280, 280, 286, 292, 300, 303, 308, 308, 316, 319, 323, 327, 335, 339, 343, 344, 351, 354, 358, 369, 378, 378, 383, 387, 388, 391, 405, 432, 433, 437, 437, 439, 443, 449, 451, 461, 461, 468, 469, 479, 484, 485, 486, 491, 507, 522, 524, 535, 537, 545, 552, 565, 577, 594, 597, 608, 610, 616, 622, 632, 633, 640, 646], "q = (1/2, 1/2, 1/2)": [128, 134, 138, 142, 148, 153, 158, 160, 168, 171, 173, 181, 186, 192, 200, 201, 210, 213, 225, 230, 241, 249, 256, 262, 266, 270, 274, 279, 281, 282, 292, 293, 306, 309, 311, 314, 318, 321, 324, 328, 331, 334, 340, 350, 355, 361, 376, 379, 387, 391, 399, 400, 405, 410, 432, 432, 438, 440, 442, 444, 451, 456, 459, 461, 462, 471, 472, 475, 490, 498, 501, 516, 522, 530, 533, 538, 538, 544, 560, 570, 572, 581, 582, 594, 613, 618, 638, 647, 662, 671], "q = (1/2, 1/2, 0)": [129, 134, 137, 143, 149, 153, 157, 164, 164, 165, 176, 186, 187, 189, 200, 203, 211, 214, 220, 226, 246, 254, 258, 262, 266, 269, 276, 278, 282, 285, 289, 292, 297, 303, 305, 314, 321, 323, 329, 332, 333, 338, 344, 350, 354, 358, 374, 382, 383, 387, 398, 402, 405, 413, 430, 434, 436, 440, 442, 444, 451, 457, 458, 460, 464, 465, 472, 482, 488, 496, 503, 515, 521, 530, 533, 538, 539, 544, 560, 570, 571, 581, 583, 595, 611, 625, 631, 646, 666, 670], "q = (1, 0, 1/2)": [129, 129, 140, 140, 153, 153, 159, 159, 164, 164, 178, 178, 187, 187, 189, 189, 212, 212, 229, 229, 247, 247, 263, 263, 266, 266, 279, 279, 290, 290, 294, 294, 304, 304, 313, 313, 320, 320, 330, 330, 335, 335, 349, 349, 364, 364, 372, 372, 378, 378, 386, 386, 400, 400, 432, 432, 436, 436, 441, 441, 450, 450, 461, 461, 469, 469, 482, 482, 487, 487, 496, 496, 524, 524, 538, 538, 544, 544, 573, 573, 595, 595, 609, 609, 619, 619, 633, 633, 643, 643]}, "dispersion_cm-1": {"(ζ, 0, 0)": {"ζ = 0": [0, 0, 0, 96, 96, 109, 115, 165, 172, 176, 185, 199, 200, 211, 214, 214, 225, 232, 235, 246, 250, 254, 256, 265, 266, 278, 280, 283, 286, 299, 303, 307, 313, 313, 316, 321, 327, 329, 332, 338, 339, 350, 351, 354, 355, 358, 363, 375, 375, 376, 379, 389, 394, 396, 417, 422, 427, 439, 442, 443, 448, 457, 457, 460, 471, 472, 478, 485, 488, 497, 506, 528, 532, 537, 542, 547, 557, 561, 565, 567, 568, 571, 585, 586, 632, 635, 654, 656, 659, 670], "ζ = 1/2*": [68, 78, 110, 112, 126, 130, 145, 158, 168, 187, 195, 195, 198, 201, 205, 211, 216, 221, 229, 230, 240, 244, 255, 257, 262, 269, 276, 281, 286, 288, 291, 303, 308, 311, 314, 323, 324, 325, 330, 331, 341, 342, 346, 353, 359, 361, 365, 371, 376, 380, 392, 394, 400, 401, 424, 427, 436, 436, 441, 443, 448, 452, 462, 463, 470, 470, 479, 484, 491, 493, 497, 516, 526, 529, 534, 539, 549, 558, 565, 568, 580, 586, 594, 600, 629, 630, 638, 641, 656, 664], "ζ = 1": [128, 133, 137, 144, 149, 152, 158, 162, 163, 164, 173, 173, 183, 187, 193, 203, 211, 218, 219, 226, 244, 255, 260, 264, 266, 273, 276, 280, 280, 286, 292, 300, 303, 308, 308, 316, 319, 323, 327, 335, 339, 343, 344, 351, 354, 358, 369, 378, 378, 383, 387, 388, 391, 405, 432, 433, 437, 437, 439, 443, 449, 451, 461, 461, 468, 469, 479, 484, 485, 486, 491, 507, 522, 524, 535, 537, 545, 552, 565, 577, 594, 597, 608, 610, 616, 622, 632, 633, 640, 646]}, "(0, ζ, 0)": {"ζ = 0": [0, 0, 0, 95, 96, 111, 114, 165, 172, 176, 185, 199, 200, 211, 213, 215, 225, 232, 236, 245, 250, 254, 256, 265, 267, 274, 283, 285, 285, 301, 301, 307, 312, 313, 314, 321, 327, 329, 336, 338, 339, 341, 351, 351, 358, 362, 366, 367, 375, 379, 383, 389, 391, 400, 417, 425, 426, 432, 441, 448, 452, 457, 457, 459, 461, 473, 476, 485, 488, 497, 511, 529, 534, 537, 541, 547, 552, 558, 564, 568, 570, 571, 584, 586, 632, 635, 654, 656, 661, 677], "ζ = 1/2*": [113, 127, 137, 143, 146, 151, 164, 169, 172, 175, 182, 183, 186, 191, 197, 198, 204, 213, 223, 225, 233, 237, 245, 252, 264, 274, 281, 284, 288, 292, 294, 300, 305, 307, 311, 317, 320, 323, 330, 330, 336, 338, 344, 354, 356, 359, 362, 370, 389, 394, 400, 403, 407, 409, 424, 425, 438, 440, 445, 446, 450, 452, 456, 457, 464, 466, 471, 482, 490, 492, 508, 513, 519, 520, 534, 536, 538, 544, 565, 567, 578, 584, 594, 595, 610, 630, 633, 653, 658, 664], "ζ = 1": [128, 133, 137, 144, 149, 152, 158, 162, 163, 164, 173, 173, 183, 187, 193, 203, 211, 218, 219, 226, 244, 255, 260, 264, 266, 273, 276, 280, 280, 286, 292, 300, 303, 308, 308, 316, 319, 323, 327, 335, 339, 343, 344, 351, 354, 358, 369, 378, 378, 383, 387, 388, 391, 405, 432, 433, 437, 437, 439, 443, 449, 451, 461, 461, 468, 469, 479, 484, 485, 486, 491, 507, 522, 524, 535, 537, 545, 552, 565, 577, 594, 597, 608, 610, 616, 622, 632, 633, 640, 646]}, "(0, 0, ζ)": {"ζ = 0": [0, 0, 0, 95, 96, 109, 114, 165, 174, 176, 185, 199, 200, 212, 214, 222, 225, 232, 235, 245, 250, 254, 256, 265, 266, 274, 280, 283, 286, 299, 301, 307, 313, 313, 321, 322, 328, 332, 334, 338, 339, 350, 351, 355, 358, 360, 362, 370, 375, 376, 379, 391, 392, 396, 417, 422, 425, 427, 441, 443, 448, 452, 457, 461, 471, 472, 474, 478, 488, 495, 528, 529, 536, 537, 547, 549, 558, 561, 565, 566, 571, 571, 585, 586, 632, 633, 654, 656, 658, 664], "ζ = 1/4*": [26, 27, 45, 77, 78, 126, 130, 135, 165, 171, 198, 203, 208, 213, 214, 223, 226, 229, 236, 246, 251, 254, 258, 260, 264, 280, 280, 284, 284, 296, 300, 302, 309, 311, 318, 319, 333, 335, 337, 340, 342, 349, 351, 356, 357, 359, 362, 371, 373, 375, 380, 386, 395, 396, 418, 422, 425, 426, 441, 442, 449, 452, 458, 460, 471, 472, 474, 477, 489, 494, 528, 529, 536, 537, 548, 549, 558, 561, 565, 566, 571, 571, 585, 585, 632, 633, 650, 654, 659, 662], "ζ = 1/2": [51, 51, 54, 54, 91, 91, 147, 147, 153, 153, 204, 204, 214, 214, 220, 220, 226, 226, 242, 242, 254, 254, 258, 258, 273, 273, 284, 284, 286, 286, 300, 300, 309, 309, 318, 318, 334, 334, 341, 341, 346, 346, 354, 354, 358, 358, 366, 366, 373, 373, 382, 382, 396, 396, 420, 420, 426, 426, 442, 442, 451, 451, 459, 459, 472, 472, 475, 475, 492, 492, 528, 528, 536, 536, 548, 548, 559, 559, 565, 565, 571, 571, 585, 585, 633, 633, 648, 648, 660, 660]}}, "density_of_states": {"bin_width_cm-1": 40, "percent_of_modes": [0, 1, 2, 5, 8, 8, 7, 10, 10, 7, 6, 11, 5, 7, 6, 4, 3]}, "mean_frequency_cm-1": 370, "mean_frequency_by_element_cm-1": {"Ti": 288, "V": 260, "O": 431}, "debye_temperature_of_the_mean_frequency_K": 710, "widest_gap_cm-1": 0, "zero_point_energy_meV_per_atom": 68.8, "vibrational_free_energy_meV_per_atom": {"50 K": 69, "100 K": 68, "200 K": 62, "298 K": 49, "600 K": -28, "1000 K": -185}, "vibrational_entropy_J_per_K_mol_atoms": {"50 K": 0.4, "100 K": 2.7, "200 K": 9.6, "298 K": 16.3, "600 K": 31.3, "1000 K": 43.5}, "isochoric_heat_capacity_J_per_K_mol_atoms": {"50 K": 1.3, "100 K": 5.9, "200 K": 14.5, "298 K": 18.9, "600 K": 23.2, "1000 K": 24.3}, "isochoric_specific_heat_at_298_K_J_per_g_K": 0.65, "mean_on_site_force_constant_N_per_m": {"Ti": 282, "V": 231, "O": 192}, "rms_displacement_along_one_axis_at_298_K_Å": {"Ti": 0.064, "V": 0.062, "O": 0.073}, "rms_displacement_along_one_axis_at_0_K_Å": {"Ti": 0.039, "V": 0.039, "O": 0.053}, "rms_displacement_by_axis_at_298_K_Å": {"Ti": {"a": 0.065, "b": 0.065, "c": 0.063}, "V": {"a": 0.062, "b": 0.062, "c": 0.063}, "O": {"a": 0.071, "b": 0.073, "c": 0.074}}}, "structure": {"cell": {"a": 8.812, "b": 5.121, "c": 14.045, "beta": 90.64}, "sites": [["Ti", "4a", 0, 0.0002, 0], ["Ti", "4a", 0.0005, 0.0136, 0.295], ["Ti", "4a", 0.3325, 0.0097, 0.134], ["Ti", "4a", 0.3393, 0.0008, 0.8361], ["V", "4a", 0.1687, 0.4951, 0.4676], ["V", "4a", 0.171, 0.4874, 0.661], ["O", "4a", 0.0123, 0.3241, 0.5641], ["O", "4a", 0.1495, 0.1365, 0.398], ["O", "4a", 0.1665, 0.1844, 0.0653], ["O", "4a", 0.1782, 0.1336, 0.737], ["O", "4a", 0.334, 0.3411, 0.5632], ["O", "4a", 0.3437, 0.3186, 0.2356], ["O", "4a", 0.3567, 0.3516, 0.8992], ["O", "4a", 0.4841, 0.1583, 0.7313], ["O", "4a", 0.4973, 0.1987, 0.3964]], "relaxed_in": "r²SCAN+U (U = 1.4 eV on Ti and 1 eV on V)", "starting_structure": "a calculated one from the Alexandria database"}, "ground_state": {"method": "r²SCAN+U", "program": "dft", "energy_above_hull_meV_per_atom": 9, "magnetic_order": "antiferromagnetic"}, "notes_on_the_results": {"notes": ["The zone's boundary is listed only where a wave doubles the cell. The softest mode there has 46% of its kinetic energy on Ti, 31% on O and 23% on V.", "The spectrum has no gap wider than 6 cm⁻¹.", "The forces are those of its calculated antiferromagnetic order at 0 K.", "Its d or f orbitals are ordered, and how its modes split depends on which of their states the search found.", "The remaining notes are on the crystal's structure and ground state.", "The crystal's relaxation began in space group P-3c1 with 30 atoms in the primitive cell, and didn't keep that symmetry."]}, "run_times": {"this_property": ["r²SCAN+U single point, 134 runs (60 atoms, 96 k-points, spin-polarised): 5.0 to 11 min each on 16 vCPUs (AMD EPYC), summing to 18 h.", "r²SCAN+U single point, 225 runs (120 atoms, 48 k-points, spin-polarised): 7.8 to 25 min each on 32 vCPUs, summing to 42 h.", "r²SCAN+U single point, 2 runs (60 atoms, 96 k-points, spin-polarised): 6.7 to 7.3 min each on 16 vCPUs (AMD EPYC).", "r²SCAN+U single point, 45 runs (120 atoms, 48 k-points, spin-polarised): 7.7 to 11 min each on 32 vCPUs, summing to 7.0 h.", "PBEsol+U single point, 3 runs (60 atoms, spin-polarised): from 33 s (16 k-points) to 83 s (60 k-points) on 16 vCPUs (AMD EPYC), summing to 2.7 min.", "PBEsol+U search for the lowest filling of the orbitals (60 atoms, 6 k-points, spin-polarised, light settings): 2.8 min on 16 vCPUs (AMD EPYC).", "PBEsol+U relaxation (60 atoms, 16 k-points, spin-polarised, 9 steps): 90 s on 16 vCPUs (AMD EPYC).", "PBEsol+U single point with band energies, 2 runs (60 atoms, 60 k-points, spin-polarised): 87 s (bands at 10 k-points) and 2.9 min (bands at 56 k-points) on 16 vCPUs (AMD EPYC).", "PBEsol+U DFPT permittivity and Born charges with their ground state (60 atoms, 36 k-points, 144-point k-mesh for the field's response in a reduced basis, spin-polarised): 37 min on 32 vCPUs (Intel Xeon).", "phonopy, phonon spectrum and thermal properties from given force constants (30 atoms): 16 s on 4 vCPUs (AMD EPYC).", "phonopy, phonon density of states from given force constants (30 atoms): 5 s on 4 vCPUs (AMD EPYC).", "phonopy, phonon dispersion from given force constants (30 atoms): 1 s on 4 vCPUs (AMD EPYC).", "Together these used 1883 vCPU-hours."]}}